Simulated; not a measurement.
{"formula": "ZnIn2S4", "space_group": "Fd-3m", "property": "point defect", "of": {"defect": "Li on Zn's site"}, "method": {"name": "HSE06 supercell at one k-point, with the atoms held where r²SCAN left them after a search in PBEsol, and corrected for its size", "program": "VASP 6.6.1, with our DFT code for the band gap and the permittivities, and pydefect 0.10.1 for the correction"}, "notes": ["The remaining notes are on the crystal's structure and ground state.", "The gap in r²SCAN is typically 20 to 30% too narrow, by our tests."], "values": {"host_band_gap_eV": 2.36, "stable_charges": [3, -1], "transition_levels": [{"charges": "+3/-1", "above_valence_band_eV": 0.61, "below_conduction_band_eV": 1.75}]}, "structure": {"origin_choice": 2, "cell": {"a": 10.641}, "sites": [["Zn", "8a", 0.125, 0.125, 0.125], ["In", "16d", 0.5, 0.5, 0.5], ["S", "32e", 0.254, 0.254, 0.254]], "relaxed_in": "r²SCAN", "starting_structure": "a calculated one from the Materials Project"}, "ground_state": {"method": "r²SCAN", "program": "our DFT code", "energy_above_hull_meV_per_atom": 0, "magnetic_order": "none"}, "notes_on_the_results": {"notes": ["Charges from +3 to −1 were calculated, in a supercell of 56 atoms whose images lie 10.6 Å apart. There, at one mean-value k-point, away from Γ, VASP relaxed 18 defect structures with PBEsol, and then, with r²SCAN, the best at each charge that the defect held. A relaxation stops, often at its first step in the second functional, once it is predicted to gain under 4 meV more in the first or 8 meV in the second, and that gain is counted. One that runs out of steps may have up to 50 meV left. The size correction (after Kumagai and Oba) uses a static permittivity of 13.0.", "VASP then ran HSE06 on five of the defect's structures and on the perfect cell, with the atoms held. Those are the states that were stable in r²SCAN or might become so, and the hybrid hasn't tested any other charge. The valence-band top is the perfect cell's highest level, moved by r²SCAN's step from its k-point to the true top, and the gap of 2.4 eV is HSE06's by our DFT code.", "As the Fermi level rises through the gap, the defect's charge goes from +3 to −1. (+3/−1) lies 0.61 eV above the valence-band top and 1.75 eV below the conduction-band bottom. It takes more than one electron at once (negative U), and there the charge +2 lies 0.56 eV higher, +1 lies 0.80 eV higher and 0 lies 0.53 eV higher by a hydrogen-like estimate.", "Counting from the valence-band top, the study from r²SCAN's energies, in the same gap, has (+3/−1) at 0.52 eV.", "At a charge of −1, it has 4 S at 2.44 to 2.49 Å, where Zn had 4 S at 2.38 Å. At a charge of +3, it has 6 S at 2.37 to 2.88 Å and 1 Zn at 2.82 Å, where Zn had 4 S at 2.38 Å, and lies 2.0 Å off the site, and one S atom has moved 2.3 Å off its site, and two S have formed a bond of 2.08 Å.", "At a charge of +3 it has moved so far that it is really an interstitial beside a vacancy. This Li has no valence electron left to give once the defect's charge is −1, so at +3 the further holes are on the host's atoms. Only the nearest neighbours are listed, so longer bonds may be left out."], "on_the_method": {"known_error": "Only two deep acceptors' levels were checked, which were 0.06 and 0.13 eV deeper than measured."}}, "run_times": {"this_property": ["Our DFT code, r²SCAN single point (14 atoms, 3×3×3 k-mesh): 7 s on 4 vCPUs (Intel Xeon).", "Our DFT code, HSE06 single point with band energies (14 atoms, 3×3×3 k-mesh, bands at 1 k-point): 37 s on 16 vCPUs (Intel Xeon).", "Our DFT code, r²SCAN single point with band energies (14 atoms, 4×4×4 k-mesh, bands at 4 k-points): 8 s on 4 vCPUs (Intel Xeon).", "Our DFT code, r²SCAN DFPT Γ-point phonons, permittivity and Born charges with their ground state (14 atoms, 4×4×4 k-mesh, further k-points of its own for the field's response): 37 s on 16 vCPUs (AMD EPYC).", "pydefect, finite-size charge corrections, 27 runs: 2 to 3 s each on 4 vCPUs, summing to 71 s.", "Its runs, timed or not, include those on the perfect crystal, and the semilocal search for the defect's structures."]}}